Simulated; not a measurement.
{"formula": "La2Ni6Al", "space_group": "P-3m1", "property": "optical response and colour of a metal", "method": {"name": "r²SCAN", "program": "dft", "known_error": "In our tests on 21 metals, its reflectance near 633 nm missed the measured one by 4 percentage points in the median, but by 19 to 28 in copper, TiN and AuAl₂, and in an earlier test by 38 in VN."}, "notes": ["The spectrum is that of independent particles, without local fields or spin–orbit coupling. The free electrons' damping isn't calculated, but taken as 0.1 eV. The transitions between bands are smeared by 0.1 eV, and their lifetimes, which would smooth peaks and dips, are left out.", "A reflectance is a flat surface's at normal incidence, and the colour is that of its mirror reflection in daylight. They and ε are means over polarisations. The film is free-standing and has that mean ε, and the sunlight is AM1.5G. The sphere is far smaller than the wavelength, and a value for a range is a mean over photon energy. The dip is the lowest clear local minimum from 390 to 750 nm, and its place is only rough.", "r²SCAN misplaces the f levels of La, so the transitions from or to them are unreliable.", "The lowest plasmon is taken as the first energy at which ε₁ rises through zero with an ε₂ under 2, or under 5 if that zero is sharp. The strongest peak of energy loss can lie far higher. Over 8 eV ε₁ often grazes zero, so the plasmon can be many eV wide, and another zero could have counted. Its energy hasn't been tested against measurement."], "values": {"unscreened_plasma_energy_of_free_electrons_eV": 3.36, "least_unscreened_plasma_energy_over_polarisations_eV": 3.16, "polarisation_of_plasmon_and_onset": "along c", "lowest_plasmon_eV": 12.66, "interband_onset_eV": null, "reflectance_percent": {"450 nm": 50, "550 nm": 58, "633 nm": 59, "650 nm": 59}, "permittivity_at_633_nm": {"ε1": -2.2, "ε2": 24}, "dip_in_reflectance": {"wavelength_nm": 410, "reflectance_percent": 47}, "interband_ε2": {"0.5 eV": 39, "0.75 eV": 44, "1 eV": 42, "1.25 eV": 37, "1.5 eV": 32, "2 eV": 23, "3 eV": 14, "5 eV": 8.4}, "plasmonic_quality_−ε1/ε2_at_633_nm": 0.09, "colour_CIELAB": {"L*": 80, "a*": -1, "b*": 7, "C*": 7}, "sunlight_absorbed_by_an_opaque_piece_percent": 41, "daylight_through_a_10_nm_film_percent": 22, "width_of_hyperbolic_range_eV": 0.0, "absorption_of_a_small_sphere_in_water_um2_per_um3": {"400 to 700 nm": 15, "700 to 1350 nm": 4.0}, "mean_interband_ε2_from_800_to_2500_nm": 40}, "structure": {"cell": {"a": 5.303, "c": 5.782}, "sites": [["La", "2d", "1/3", "2/3", 0.1966], ["Ni", "6i", 0.1675, 0.8325, 0.671], ["Al", "1a", 0, 0, 0]], "relaxed_in": "r²SCAN", "starting_structure": "a guess, made by putting other elements into a known structure and scaling its cell"}, "ground_state": {"method": "r²SCAN", "program": "dft", "energy_above_hull_meV_per_atom": 104, "magnetic_order": "none"}, "notes_on_the_results": {"notes": ["The free electrons' plasma energy is 3.36 eV (3.2 across c and 3.7 along c). The plasmon is given for light polarised along c, where the crystal conducts best. That polarisation's ε₁ first rises through zero at 0.50 eV, but with an ε₂ of 58 that is too damped to count as a plasmon. The lowest zero that is sharp, or has little loss, is the plasmon at 12.66 eV.", "Up to 8 eV, the mean ε₂ of the transitions between bands has a local peak of 46 at 0.7 eV. For light polarised along c, the ε₂ of the transitions between bands is already over 1 at 0.3 eV, the lowest energy that is looked at, so no onset is given. A clear window, in which it stays under 1 just above the plasmon, is looked for only where the plasmon lies under 5 eV.", "At 633 nm, by axis, ε is 0.98 + 25i across c and −8.6 + 22i along c. Depending on the polarisation, it reflects 57% across c and 64% along c, a contrast of 7 points.", "The absorption of a small sphere of it in water has no strong, clear peak between 0.5 and 5 eV, but rises to 63 μm² per μm³ by 5 eV. The sphere's plasmon needs ε₁ near −3.5 and a small ε₂.", "From 1.24 eV to 2.18 eV, ε₁ is negative for one polarisation and positive for another, and that is the widest of several such stretches. But to count as hyperbolic it has to be larger in size than ε₂ in both, and no such range is 0.05 eV wide. Within that stretch it comes nearest at 1.39 eV, where ε is 8.3 + 34i across c and −10 + 39i along c."]}, "run_times": {"this_property": ["r²SCAN single point with independent-particle optics (9 atoms, 486 k-points, 165 bands, k·p interpolation between the k-points): 2.4 min on 4 vCPUs (AMD EPYC)."]}}